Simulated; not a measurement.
{"formula": "Cs2MnSnS4", "space_group": "Fddd", "property": "electric field gradients and quadrupole couplings", "method": {"name": "r²SCAN+rVV10", "program": "dft", "known_error": "In our tests on 74 crystals, none a known magnet or with a U, 83 quadrupole couplings lay typically 10% from the measured ones, but small ones can be far off, and in four salts with nearly degenerate d orbitals Fe's Mössbauer splittings were mostly 1.6 to 3 times too large."}, "notes": ["The gradients are for atoms at rest. Vzz is the tensor's principal value of largest size. A coupling is the size of eQVzz/h, for the isotope's tabulated quadrupole moment Q (Stone, IAEA, INDC(NDS)-0833, 2021).", "Spin–orbit coupling is left out, which can move the gradients at and beside Sn. In our tests it moved some heavy elements' by next to nothing, and Bi's in Bi₂Se₃ by over half.", "The gradients are those of the magnetic state, whose order, uneven filling of the orbitals or slight distortion can give a site a gradient or an asymmetry that the structure's symmetry forbids. Where it makes a site's atoms differ, the largest is given. An NQR line leaves out the hyperfine field of that order, which would split it.", "The remaining notes are on the crystal's structure and ground state.", "Without a U, the gap in r²SCAN+rVV10 of a compound with moments on an open d shell can be several times too narrow.", "r²SCAN+rVV10 can choose the wrong magnetic order, or give one to a crystal that really has none."], "structure": {"origin_choice": 2, "cell": {"a": 6.132, "b": 13.853, "c": 24.158}, "sites": [["Cs", "16g", 0.125, 0.125, 0.4457], ["Mn", "8a", 0.125, 0.125, 0.125], ["Sn", "8b", 0.125, 0.125, 0.625], ["S", "32h", 0.1197, 0.2791, 0.9295]], "relaxed_in": "r²SCAN+rVV10", "starting_structure": "a calculated one from the Alexandria database"}, "values": {"sites": {"Cs": {"Vzz_1e21_V_per_m2": 5.36, "asymmetry": 0.46, "isotope": "133Cs", "quadrupole_coupling_size_MHz": 0.445, "highest_NQR_line_MHz": 0.093}, "Mn": {"Vzz_1e21_V_per_m2": -1.28, "asymmetry": 0.01, "Vzz_axis": "along a", "isotope": "55Mn", "quadrupole_coupling_size_MHz": 10.2, "highest_NQR_line_MHz": 3.07}, "Sn": {"Vzz_1e21_V_per_m2": -2.72, "asymmetry": 0.59}, "S": {"Vzz_1e21_V_per_m2": 12.5, "asymmetry": 0.4, "isotope": "33S", "quadrupole_coupling_size_MHz": 20.9, "highest_NQR_line_MHz": 10.7}}}, "ground_state": {"method": "r²SCAN+rVV10", "program": "dft", "energy_above_hull_meV_per_atom": 18, "magnetic_order": "antiferromagnetic"}, "notes_on_the_results": {"notes": ["By Löwdin's projections, Mn's d orbitals hold 5.38 electrons, and dxy + dx²−y² − (dxz + dyz)/2 − dz² is −0.03, with z along the axis of Vzz. These counts move charge from anions to cations, so they compare only between sites with like neighbours, and to about 0.03 electron. A positive imbalance makes Vzz more positive, but uneven p orbitals, which aren't counted, often outweigh it."]}, "run_times": {"this_property": ["r²SCAN+rVV10 single point with electric field gradients (32 atoms, 48 k-points, spin-polarised): 81 s on 16 vCPUs (Intel Xeon).", "r²SCAN+rVV10 single point (32 atoms, 48 k-points, spin-polarised): 96 s on 16 vCPUs (Intel Xeon).", "Together these used 47 vCPU-minutes."]}}